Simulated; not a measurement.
{"formula": "YNiCuSn", "space_group": "F-43m", "property": "orbital make-up of the electronic states", "method": {"name": "r²SCAN, with Löwdin's projections of the states", "program": "our DFT code", "known_error": "In our tests on 61 crystals, our DFT code and VASP agreed within 0.05 eV on a centre and 1 point on a share nine times in ten, but another choice of orbitals often changes a share by 10 to 60% of itself, and typically moves a centre by 0.1 eV, or by 0.3 for an early metal's d and 0.7 for a metal's p."}, "notes": ["Our DFT code projects the states on free atoms' orbitals, made orthogonal by Löwdin's method, and our own script averages over energy, so counts and shares are approximate.", "A shell's centre is the mean energy of the middle 80% of its filled states, over all its element's atoms, and its marks are the means around their 10% and 90% points. Its count includes its share of the bonds, so a formally empty shell has one too.", "Energies are from the Fermi level, and states are counted down to −12 eV, or −17 for Y 4d, Sn 5s and Sn 5p. A shell may have gaps between its marks, so its centre is a mean and needn't be a level. Weight in a distant band can pull a mark far out, and the centre too.", "Densities of states are of both spins, and are converged to about 5%, except beside narrow peaks and in dips. Those at the Fermi level are averaged over about 0.1 eV, so beside a steep edge they take in its tail.", "The rest of the states lies in shells that aren't named, such as most elements' outer s, or in no orbital, as between the atoms. Most metals' empty p shells aren't projected on, so their neighbours' counts and shares take in part of that weight.", "The d shell of Y is wide enough to take in part of the neighbours' states, so its weight in the filled states and at the Fermi level can be too high.", "These states are calculated without spin–orbit coupling, which would split Sn 5p."], "structure": {"cell": {"a": 6.51}, "sites": [["Y", "4a", 0, 0, 0], ["Ni", "4c", 0.25, 0.25, 0.25], ["Cu", "4d", 0.75, 0.75, 0.75], ["Sn", "4b", 0.5, 0.5, 0.5]], "relaxed_in": "r²SCAN", "starting_structure": "a calculated one from the Open Quantum Materials Database"}, "values": {"filled_shells": {"Y 4d": {"electrons_per_atom": 2.5, "centre_eV": -2.61, "lower_mark_eV": -6.4, "upper_mark_eV": -0.4}, "Ni 3d": {"electrons_per_atom": 9.0, "centre_eV": -1.46, "lower_mark_eV": -2.6, "upper_mark_eV": -0.7}, "Cu 3d": {"electrons_per_atom": 9.7, "centre_eV": -3.3, "lower_mark_eV": -4.0, "upper_mark_eV": -2.3}, "Sn 5s": {"electrons_per_atom": 1.3, "centre_eV": -8.21, "lower_mark_eV": -9.2, "upper_mark_eV": -4.3}, "Sn 5p": {"electrons_per_atom": 3.2, "centre_eV": -3.26, "lower_mark_eV": -5.2, "upper_mark_eV": -0.7}}, "states_at_the_fermi_level_per_eV_per_atom": 0.39, "mean_states_per_eV_per_atom_in_ranges_from_the_fermi_level": {"−1.5 to 0 eV": 1.23, "−0.3 to 0 eV": 0.58, "0 to 0.3 eV": 0.28, "0 to 1.5 eV": 0.28}, "shares_at_the_fermi_level_percent": {"Ni 3d": 34, "Y 4d": 33, "Sn 5p": 16, "Cu 3d": 6, "Sn 5s": 1, "the rest": 10}, "states_at_the_fermi_level_per_eV_per_atom_of_its_element": {"Y 4d": 0.52, "Ni 3d": 0.53, "Cu 3d": 0.098, "Sn 5s": 0.015, "Sn 5p": 0.25}}, "ground_state": {"method": "r²SCAN", "program": "our DFT code", "energy_above_hull_meV_per_atom": 122, "magnetic_order": "none"}, "notes_on_the_results": {"notes": ["Within 1.5 eV of the Fermi level the density of states, per eV and atom and averaged over about 0.1 eV, is highest (4.74) at the lower end of that range. Within 1.5 eV of the Fermi level it is lowest (0.20) at +0.45 eV."]}, "run_times": {"this_property": ["Our DFT code, r²SCAN single point with density of states (4 atoms, 10×10×10 k-mesh, 18×18×18 k-mesh for the density of states): 17 s on 4 vCPUs (AMD EPYC)."]}}